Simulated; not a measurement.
{"material": "amorphous Bi₅₅Pb₂₇Si₁₈ oxide", "family": "optical oxide films and glasses", "design": {"base": "Bi", "second": "Pb", "second_percent": 27, "third": "Si", "third_percent": 18, "fourth": null, "fourth_percent": 0}, "nominal_atomic_percent": {"Bi": 22.4, "O": 59.27, "Pb": 11.0, "Si": 7.33}, "method": "One cell of this glass, which learned potentials quenched from the melt and DFT then relaxed. One cell's values scatter about the glass's. Springs kept the hot anions from pairing. So fast a quench leaves more disorder than a real glass has, and the composition may really crystallise or unmix. VASP then calculated the cells in r²SCAN+rVV10 at one k-point, without spin. A cell counts as relaxed if no force is over 0.15 eV/Å. A learned potential proposes how the ions follow a strain or a field, and directions in which it slides are pinned. That can leave one cell's modulus a fifth too high. The moduli are Voigt's averages, an upper bound. Neighbours are counted within 1.32 times the cation's usual distance to its three nearest anions, and their means are over the cations. The mean bond length averages each kind of bond's median. The formation energy is from the elements' crystals and molecules, whose runs had their own cutoff and k-meshes, with no correction. The electrons' responses are plain r²SCAN's. ε∞ and the Born charges are from our DFT code, by perturbation theory on a 3×3×3 mesh, and the ions' part of κ from its r²SCAN+rVV10 forces at one k-point. For the charges and the ions' part, our DFT code first relaxed each cell's atoms and volume again, in r²SCAN+rVV10. ε∞, the other values and any relaxed structure shown are of the cells as VASP had relaxed them. The spectrum is VASP's, of independent electrons on a 2×2×2 mesh, with the empty bands raised by HSE06's shift. Tauc's line is fitted where α is 30,000 to 200,000 per cm, and no gap is given where it ends well below the cells' lowest transitions. The index is at 633 nm, from our DFT code's ε∞, with that spectrum's dispersion.", "check_against_measurements": {"summary": "Against measurements on dense films and bulk glasses of oxides and oxynitrides, this method's mean error, and its root-mean-square error in a change, were: density 1% low and 5% (45 cases); Young's modulus 18% low and 21% (29 cases); index 1% high and 3% (34 cases); dielectric constant κ 3% low and 37% (76 cases); Tauc gap 13% low and 23% (31 cases, and 1 with no value). Over amorphous materials of all sorts, they were 1% high and 2% for 50 bond lengths, and 1% high and 13% for 53 coordination numbers. No formation energy or thermal conductivity was compared. Those cases had ε∞, the Born charges and the forces from VASP, so the index and κ with our DFT code's haven't been compared with measurements.", "properties": {"density": {"bar": "met", "least_change_taken_as_resolved": "12%"}, "Young's modulus": {"bar": "missed, with an error in a change of 21% (23% among films), against a bar of 11% and 64% for predicting no change", "least_change_taken_as_resolved": "26%"}, "refractive index": {"bar": "missed, with an error in a change of 4.1% among films, against a bar of 3.5% and 19% for predicting no change", "least_change_taken_as_resolved": "7%"}, "dielectric constant κ": {"bar": "missed, with an error in a change of 37% (45% among films), against a bar of 15% and 90% for predicting no change", "least_change_taken_as_resolved": "57%"}, "Tauc gap": {"bar": "missed, with an error in a change of 23%, against a bar of 9% and 39% for predicting no change", "least_change_taken_as_resolved": "26%"}, "mean bond length": {"bar": "missed, with an error in a change of 2.7% among films, against a bar of 2% and 22% for predicting no change", "least_change_taken_as_resolved": "4%"}, "mean coordination number": {"bar": "missed, with an error in a change of 13% (15% among films), against a bar of 10% and 69% for predicting no change", "least_change_taken_as_resolved": "17%"}}}, "atoms_in_the_cell": {"Bi": 22, "O": 58, "Pb": 11, "Si": 7}, "density_g_per_cm3": 7.271, "youngs_modulus_gpa": null, "mean_coordination": 4.55, "mean_bond_length_angstrom": 2.177, "formation_energy_ev_per_atom": -1.634, "static_dielectric_constant": 17.321, "refractive_index": 2.168, "tauc_gap_ev": 3.339, "bulk_modulus_gpa": null, "shear_modulus_gpa": null, "electronic_dielectric_constant": 4.389, "hse06_gap_between_levels_at_gamma_ev": 3.455, "failures": [], "structure_from_the_learned_potential": {"cubic_cell_side_angstrom": 12.341, "positions_angstrom": {"Bi": [[8.103, 3.777, 0.244], [8.658, 1.757, 7.509], [8.539, 8.526, 8.632], [6.766, 4.841, 4.105], [5.757, 0.843, 5.319], [10.127, 1.172, 11.334], [0.849, 10.515, 2.559], [12.032, 2.252, 2.981], [11.165, 8.303, 0.373], [5.09, 8.948, 9.298], [6.688, 1.352, 10.336], [1.95, 1.473, 0.505], [0.005, 7.239, 9.275], [3.583, 7.24, 12.024], [4.167, 3.702, 11.519], [3.1, 6.047, 8.751], [3.552, 0.781, 8.668], [7.35, 4.758, 8.963], [11.983, 4.175, 12.337], [3.108, 7.376, 3.697], [11.785, 0.19, 6.395], [1.753, 10.46, 11.021]], "O": [[7.613, 0.945, 4.062], [1.596, 1.558, 8.64], [8.503, 6.48, 8.101], [1.064, 5.907, 8.099], [0.805, 0.133, 10.855], [2.053, 3.385, 11.927], [4.395, 2.525, 0.924], [11.638, 10.325, 1.048], [3.6, 12.323, 5.863], [3.14, 11.342, 9.659], [2.04, 11.064, 0.752], [11.607, 4.281, 2.053], [6.598, 3.405, 10.969], [7.654, 6.328, 5.269], [9.213, 8.788, 0.875], [1.999, 5.941, 2.669], [4.947, 1.909, 3.745], [2.918, 8.608, 2.046], [11.343, 7.611, 2.359], [2.945, 11.388, 3.32], [9.087, 3.741, 8.178], [8.088, 1.582, 12.164], [12.144, 1.953, 0.811], [4.238, 1.793, 10.409], [10.572, 7.454, 5.048], [11.674, 2.023, 9.853], [6.441, 8.356, 7.728], [12.026, 12.053, 8.458], [5.084, 5.323, 0.821], [2.071, 6.651, 10.508], [4.779, 7.027, 10.194], [7.307, 5.819, 2.27], [3.523, 9.675, 5.29], [5.984, 7.811, 0.844], [11.082, 5.568, 9.799], [12.033, 12.279, 2.971], [8.859, 1.069, 9.545], [0.811, 8.152, 5.665], [1.888, 2.333, 2.482], [7.363, 2.837, 2.297], [10.101, 3.232, 11.751], [5.08, 6.686, 3.134], [11.16, 9.847, 5.989], [8.462, 9.553, 6.115], [3.628, 9.331, 11.552], [7.112, 8.872, 10.279], [11.175, 7.695, 7.521], [10.888, 1.982, 6.884], [3.338, 7.969, 7.963], [6.674, 2.332, 8.427], [10.416, 5.989, 12.292], [5.408, 11.343, 4.327], [9.799, 1.797, 2.838], [9.797, 7.733, 10.396], [9.786, 11.923, 6.049], [8.464, 3.526, 4.531], [8.461, 5.332, 10.676], [9.655, 10.27, 3.843]], "Pb": [[9.586, 5.689, 6.268], [11.653, 3.717, 8.244], [9.208, 7.985, 3.145], [7.278, 9.488, 0.056], [2.084, 9.519, 6.933], [6.544, 8.52, 5.535], [9.981, 11.684, 2.098], [3.598, 3.65, 2.836], [5.956, 1.075, 1.906], [4.102, 10.359, 1.472], [12.268, 5.871, 3.508]], "Si": [[8.39, 2.252, 3.478], [9.672, 10.396, 5.469], [5.878, 6.433, 1.696], [11.582, 8.247, 6.034], [0.373, 0.817, 9.45], [3.784, 11.184, 4.707], [9.86, 6.159, 10.773]]}}, "structure_relaxed_by_dft": {"cubic_cell_side_angstrom": 12.226, "positions_angstrom": {"Bi": [[7.97, 3.816, 0.214], [8.61, 1.787, 7.356], [8.494, 8.53, 8.519], [6.678, 4.699, 4.075], [5.802, 0.761, 5.269], [9.981, 1.159, 11.233], [0.856, 10.354, 2.567], [11.923, 2.202, 3.012], [11.128, 8.162, 0.36], [5.041, 8.917, 9.266], [6.585, 1.352, 10.162], [1.95, 1.416, 0.508], [0.023, 7.208, 9.21], [3.563, 7.16, 11.979], [4.087, 3.684, 11.355], [3.101, 5.984, 8.678], [3.488, 0.764, 8.497], [7.216, 4.748, 8.829], [11.875, 4.117, 0.027], [3.079, 7.298, 3.746], [11.718, 0.161, 6.342], [1.732, 10.328, 10.922]], "O": [[7.578, 0.804, 3.929], [1.49, 1.49, 8.427], [8.487, 6.473, 8.031], [1.063, 5.856, 7.991], [0.859, 0.136, 10.749], [1.975, 3.353, 11.822], [4.346, 2.538, 0.895], [11.584, 10.223, 0.976], [3.602, 12.132, 5.882], [3.087, 11.176, 9.461], [2.047, 10.954, 0.758], [11.472, 4.226, 2.094], [6.482, 3.426, 10.779], [7.553, 6.179, 5.291], [9.179, 8.719, 0.858], [1.98, 5.849, 2.673], [4.966, 1.934, 3.782], [2.895, 8.526, 2.067], [11.274, 7.525, 2.381], [2.878, 11.303, 3.319], [8.994, 3.758, 8.091], [7.896, 1.592, 12.039], [12.01, 1.91, 0.814], [4.111, 1.77, 10.298], [10.45, 7.404, 4.998], [11.551, 1.999, 9.806], [6.387, 8.311, 7.666], [11.805, 11.879, 8.432], [5.035, 5.336, 0.79], [2.045, 6.521, 10.459], [4.738, 6.949, 10.127], [7.276, 5.729, 2.243], [3.493, 9.522, 5.226], [5.942, 7.805, 0.918], [10.976, 5.521, 9.728], [11.919, 12.13, 2.994], [8.744, 1.092, 9.422], [0.826, 8.075, 5.53], [1.881, 2.291, 2.495], [7.312, 2.865, 2.34], [9.954, 3.223, 11.643], [5.068, 6.587, 3.169], [11.093, 9.818, 5.832], [8.393, 9.485, 6.056], [3.65, 9.277, 11.452], [7.074, 8.81, 10.208], [11.109, 7.748, 7.456], [10.822, 1.993, 6.806], [3.274, 7.951, 7.959], [6.559, 2.382, 8.248], [10.241, 5.942, 12.216], [5.36, 11.17, 4.239], [9.731, 1.784, 2.772], [9.784, 7.721, 10.309], [9.693, 11.87, 5.908], [8.354, 3.332, 4.646], [8.318, 5.354, 10.571], [9.506, 10.158, 3.739]], "Pb": [[9.525, 5.601, 6.235], [11.616, 3.705, 8.191], [9.097, 7.872, 3.092], [7.263, 9.452, 0.066], [2.041, 9.469, 6.882], [6.474, 8.401, 5.469], [9.905, 11.552, 2.002], [3.546, 3.668, 2.799], [5.92, 1.079, 1.858], [4.119, 10.268, 1.484], [12.15, 5.792, 3.563]], "Si": [[8.337, 2.177, 3.465], [9.572, 10.334, 5.355], [5.854, 6.394, 1.717], [11.489, 8.21, 5.936], [0.33, 0.78, 9.356], [3.751, 11.042, 4.67], [9.745, 6.134, 10.673]]}}, "notes_on_the_results": {"why_null": "Values of youngs_modulus_gpa, bulk_modulus_gpa and shear_modulus_gpa that aren't known to be sound are left out."}, "run_times": ["r²SCAN response to a field in our DFT code, 8 runs (98 to 101 atoms): 37 to 45 s each on one H100.", "r²SCAN+rVV10 relaxation in our DFT code, 4 runs (98 to 101 atoms): 150 to 216 s each on 8 vCPUs (AMD EPYC).", "r²SCAN+rVV10 force constants in our DFT code, along moves proposed by the learned potential PET-MAD-S 1.6, 4 runs (98 to 101 atoms): 189 to 487 s each on 8 vCPUs (AMD EPYC, Intel Xeon)."]}